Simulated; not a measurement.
{"formula": "Co2Ni2Ga", "space_group": "R-3m", "property": "plasma frequency and Fermi velocity", "method": {"name": "r²SCAN", "program": "The DFT code and BoltzTraP2 26.3.1", "known_error": "In our tests on 28 metals, its plasma frequencies missed the measured ones by 13% in the median and were mostly too high, most of all in the magnets Fe and FeSn, at 1.7 and 2.6 times the measured."}, "notes": ["BoltzTraP2 interpolated the bands from 1392 irreducible k-points. The sums over the Fermi surface are at 300 K, without spin–orbit coupling. The plasma frequency is Drude's, unscreened. All electrons are taken to have one mean free path λ, which isn't calculated. Correlations that make electrons heavier are left out.", "These are the figures of the magnetic order that is given, and can change much with that order.", "The remaining notes are on the crystal's structure and ground state.", "r²SCAN puts the magnetic metals Cr, Fe and Co too low in energy beside many of their compounds, so one that has been made can seem unstable, most of all where that element is among its competing phases.", "r²SCAN can give a metal moments that are too large, or that the real one lacks, and can choose the wrong order."], "caution": "The crystal's structure or ground state is in some doubt; see the notes after the results.", "values": {"plasma_frequency_eV": 3.5, "rms_fermi_velocity_1e5_m_per_s": 3.1, "resistivity_times_mean_free_path_1e-16_ohm_m2": 13.3, "lowest_plasma_frequency_eV": 3.43, "highest_plasma_frequency_eV": 3.54, "resistivity_times_mean_free_path_along_best_axis_1e-16_ohm_m2": 12.2, "resistivity_times_mean_free_path_along_worst_axis_1e-16_ohm_m2": 16.6}, "structure": {"cell": {"a": 3.978, "c": 12.423}, "sites": [["Co", "6c", 0, 0, 0.1962], ["Ni", "6c", 0, 0, 0.3997], ["Ga", "3a", 0, 0, 0]], "relaxed_in": "r²SCAN", "starting_structure": "a calculated one from the Alexandria database"}, "ground_state": {"method": "r²SCAN", "program": "dft", "energy_above_hull_meV_per_atom": 94, "magnetic_order": "antiferromagnetic"}, "notes_on_the_results": {"notes": ["The plasma frequency is 3.54 eV in the ab plane and 3.43 along c, with a root mean square of 3.50. On their own k-mesh, these sums have 0.55 states per eV and atom at the Fermi level.", "The resistivity times λ is 12.2 × 10⁻¹⁶ Ω m² in the ab plane and 16.6 along c, with a harmonic mean of 13.3.", "The remaining notes are on the crystal's structure and ground state.", "The crystal's relaxation moved far from the starting structure.", "The crystal's relaxation began in space group C2/m with 5 atoms in the primitive cell, and ended within 0.03 Å of the higher symmetry of space group R-3m."]}, "run_times": {"this_property": ["r²SCAN single point with band energies, 8 runs (10 atoms, 768 k-points, spin-polarised): from 26 s (bands at 270 k-points) to 51 s (bands at 464 k-points) on 16 vCPUs (AMD EPYC), summing to 4.6 min.", "BoltzTraP2, band interpolation and Boltzmann transport, 3 runs (10 atoms, 18 bands): from 9 s (179 irreducible k-points) to 16 s (1,392 irreducible k-points) on 4 vCPUs (AMD EPYC), summing to 35 s.", "Together these used 76 vCPU-minutes."]}}